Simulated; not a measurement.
{"formula": "Fe2SiO4", "space_group": "Pnma", "property": "a calculation that gave no result", "of": {"calculation": "magnetocrystalline anisotropy", "settings": {"functional": "r2SCAN", "self-consistent": false}}, "method": {"name": "magnetocrystalline anisotropy, for the crystal as relaxed in r²SCAN+U (U = 2.5 eV on Fe)", "program": "dft"}, "notes": ["The remaining notes are on the crystal's structure and ground state.", "In our tests on oxides, the gap in r²SCAN with a U missed measured ones by 0.5 eV on average, and was about as often too wide as too narrow.", "r²SCAN+U can choose the wrong magnetic order, or give one to a crystal that really has none."], "caution": "The crystal's structure or ground state is in some doubt; see the notes after the results.", "structure": {"cell": {"a": 10.501, "b": 6.102, "c": 4.833}, "sites": [["Fe", "4a", 0, 0, 0], ["Fe", "4c", 0.22, 0.25, 0.4846], ["Si", "4c", 0.4024, 0.25, 0.9306], ["O", "4c", 0.0461, 0.25, 0.709], ["O", "4c", 0.4087, 0.25, 0.2671], ["O", "8d", 0.1664, 0.5365, 0.291]], "relaxed_in": "r²SCAN+U (U = 2.5 eV on Fe)", "starting_structure": "a measured one from the Crystallography Open Database"}, "ground_state": {"method": "r²SCAN+U", "program": "dft", "energy_above_hull_meV_per_atom": 0, "magnetic_order": "antiferromagnetic"}, "notes_on_the_results": {"notes": ["The anisotropy is not settled, since the spins' response to spin–orbit coupling comes out unstable. An unstable response may be the method's fault, or the calculated collinear order may be no minimum.", "The remaining notes are on the crystal's structure and ground state.", "The lowest calculated mixture of competing phases rests on the fitted energy of Fe, with which that metal's compounds are usually off by 0.1 eV for each of its atoms, and seldom by over 0.3. Alloys and other metal-rich compounds of Fe are left out in r²SCAN+U, and one of them might lower the mixture."]}, "run_times": {"this_calculation": ["r²SCAN single point with force-theorem magnetic anisotropy, stopped by an error, 3 runs (28 atoms, 32 k-points, spin-polarised): 79 s to 3.8 min each on 16 vCPUs (AMD EPYC), summing to 8.5 min."]}}